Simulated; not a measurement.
{"formula": "SrCaMgAs2", "space_group": "Cmc2_1", "property": "phonon spectrum", "method": {"name": "harmonic phonons by finite displacements in r²SCAN+rVV10", "program": "The DFT code for the forces and phonopy 4.13 for the interpolation, with our own scripts for the force constants and sums", "known_error": "In our tests of r²SCAN on insulators without moments, the highest optical frequency at Γ, without any longitudinal shift, was typically 1.3% from the measured one (91 crystals) and the entropy at 298 K 1.2% (62), with nine in ten within about 6 and 4%, but one soft polar mode was 30% too low."}, "notes": ["The force constants are from frozen waves at 6 distinct wavevectors, on a superlattice that is at least 8 Å across.", "The LO–TO splitting is from Born charges and ε∞ found by perturbation theory with r²SCAN.", "The optical frequencies at Γ are without the shift of the longitudinal modes.", "On a superlattice under 10 Å across the displacements may be off by 5% or more, since it has few of the long waves on which they rest.", "The sums over the modes are given whether or not the crystal survives to each temperature, and leave out anharmonicity and thermal expansion.", "An instability between the calculated wavevectors could be missed, as could a weak one to a uniform strain.", "The Debye temperature is that of a Debye spectrum with the same mean frequency, and can lie far from the usual one, which rests on the sound waves.", "The dispersion's lines are in the reciprocal axes of the conventional cell, and run from Γ up to the wave that doubles the primitive cell. A point with * is interpolated, which is least sure for the lowest branches, and can make a real mode imaginary. At ζ = 0 the longitudinal modes have their shift for that direction. On a superlattice under 10 Å across, a low mode with * can be off by half or more, as one was in our test of HfVGe.", "Wavevectors q are in the reciprocal axes of the conventional cell. After ≡ comes the shortest equivalent one.", "The remaining notes are on the crystal's structure and ground state.", "The gap in r²SCAN+rVV10 is typically 20 to 30% too narrow, by our tests."], "values": {"has_imaginary_modes": false, "highest_frequency_cm-1": 327, "optical_frequencies_at_gamma_cm-1": [77, 87, 93, 93, 98, 100, 113, 124, 135, 136, 137, 138, 156, 157, 167, 167, 174, 187, 191, 193, 208, 212, 269, 283, 292, 303, 304], "highest_longitudinal_frequency_at_gamma_cm-1": 322, "frequencies_at_zone_boundary_cm-1": {"q = (1, 0, 1/2) ≡ (0, 1, 1/2)": [39, 39, 76, 76, 94, 94, 99, 99, 113, 113, 124, 124, 137, 137, 138, 138, 163, 163, 177, 177, 182, 182, 206, 206, 253, 253, 295, 295, 303, 303], "q = (0, 0, 1/2)": [44, 44, 66, 66, 69, 69, 110, 110, 116, 116, 123, 123, 133, 133, 143, 143, 165, 165, 179, 179, 183, 183, 202, 202, 259, 259, 294, 294, 304, 304], "q = (1, 0, 0) ≡ (0, 1, 0)": [46, 59, 61, 65, 80, 89, 89, 94, 98, 115, 118, 131, 136, 138, 141, 157, 167, 167, 169, 177, 191, 192, 195, 215, 221, 266, 293, 296, 302, 305], "q = (1/2, 1/2, 1/2)": [52, 52, 95, 95, 105, 105, 111, 111, 116, 116, 127, 127, 140, 140, 154, 154, 160, 160, 183, 183, 188, 188, 201, 201, 234, 234, 284, 284, 317, 317], "q = (1/2, 1/2, 0)": [73, 78, 84, 86, 99, 102, 106, 113, 116, 120, 126, 138, 141, 146, 148, 152, 162, 163, 172, 177, 180, 187, 197, 218, 228, 234, 273, 293, 305, 327]}, "dispersion_cm-1": {"(ζ, 0, 0)": {"ζ = 0": [0, 0, 0, 77, 87, 93, 93, 100, 103, 113, 124, 135, 136, 137, 139, 156, 157, 167, 167, 174, 187, 193, 208, 212, 231, 269, 283, 292, 303, 322], "ζ = 1/2*": [73, 78, 84, 86, 97, 102, 109, 113, 117, 118, 126, 139, 141, 144, 148, 154, 160, 163, 173, 177, 180, 187, 197, 217, 228, 234, 273, 293, 306, 327], "ζ = 1": [46, 59, 61, 65, 80, 89, 89, 94, 98, 115, 118, 131, 136, 138, 141, 157, 167, 167, 169, 177, 191, 192, 195, 215, 221, 266, 293, 296, 302, 305]}, "(0, ζ, 0)": {"ζ = 0": [0, 0, 0, 77, 87, 93, 93, 98, 101, 113, 124, 135, 136, 138, 147, 157, 165, 167, 174, 179, 187, 191, 193, 212, 222, 272, 292, 296, 303, 304], "ζ = 1/2*": [27, 33, 46, 73, 86, 88, 89, 95, 104, 116, 124, 130, 133, 139, 145, 156, 165, 167, 172, 178, 191, 191, 193, 213, 222, 269, 293, 296, 302, 305], "ζ = 1": [46, 59, 61, 65, 80, 89, 89, 94, 98, 115, 118, 131, 136, 138, 141, 157, 167, 167, 169, 177, 191, 192, 195, 215, 221, 266, 293, 296, 302, 305]}, "(0, 0, ζ)": {"ζ = 0": [0, 0, 0, 87, 87, 93, 94, 98, 100, 113, 124, 136, 137, 138, 141, 156, 157, 167, 167, 175, 191, 193, 201, 208, 241, 269, 283, 295, 303, 304], "ζ = 1/4*": [30, 36, 37, 74, 82, 83, 95, 101, 112, 116, 123, 130, 137, 140, 141, 148, 161, 167, 173, 176, 187, 189, 201, 205, 247, 269, 286, 296, 303, 304], "ζ = 1/2": [44, 44, 66, 66, 69, 69, 110, 110, 116, 116, 123, 123, 133, 133, 143, 143, 165, 165, 179, 179, 183, 183, 202, 202, 259, 259, 294, 294, 304, 304]}}, "density_of_states": {"bin_width_cm-1": 20, "percent_of_modes": [0, 1, 4, 5, 10, 14, 10, 12, 11, 9, 5, 4, 2, 2, 5, 6, 1]}, "mean_frequency_cm-1": 162, "mean_frequency_by_element_cm-1": {"Sr": 103, "Ca": 181, "Mg": 247, "As": 139}, "debye_temperature_of_the_mean_frequency_K": 311, "widest_gap_cm-1": 6, "branch_groups": [{"branches": 28, "range_cm-1": [0, 296], "kinetic_energy_percent": {"As": 42, "Sr": 21, "Ca": 21, "Mg": 16}}, {"branches": 2, "range_cm-1": [302, 327], "kinetic_energy_percent": {"Mg": 83, "As": 10}}], "zero_point_energy_meV_per_atom": 30.1, "vibrational_free_energy_meV_per_atom": {"50 K": 30, "100 K": 26, "200 K": 6, "298 K": -25, "600 K": -162, "1000 K": -404}, "vibrational_entropy_J_per_K_mol_atoms": {"50 K": 3.7, "100 K": 11.9, "200 K": 25.4, "298 K": 34.5, "600 K": 51.4, "1000 K": 64.0}, "isochoric_heat_capacity_J_per_K_mol_atoms": {"50 K": 7.6, "100 K": 16.2, "200 K": 22.0, "298 K": 23.5, "600 K": 24.6, "1000 K": 24.8}, "isochoric_specific_heat_at_298_K_J_per_g_K": 0.389, "mean_on_site_force_constant_N_per_m": {"Sr": 63, "Ca": 84, "Mg": 94, "As": 97}, "rms_displacement_along_one_axis_at_298_K_Å": {"Sr": 0.113, "Ca": 0.1, "Mg": 0.1, "As": 0.095}, "rms_displacement_along_one_axis_at_0_K_Å": {"Sr": 0.047, "Ca": 0.052, "Mg": 0.057, "As": 0.044}, "rms_displacement_by_axis_at_298_K_Å": {"Sr": {"a": 0.099, "b": 0.095, "c": 0.139}, "Ca": {"a": 0.096, "b": 0.113, "c": 0.09}, "Mg": {"a": 0.09, "b": 0.098, "c": 0.112}, "As": {"a": 0.083, "b": 0.091, "c": 0.11}}}, "structure": {"cell": {"a": 4.376, "b": 16.999, "c": 7.066}, "sites": [["Sr", "4a", 0, 0.1994, 0], ["Ca", "4a", 0, 0.0282, 0.309], ["Mg", "4a", 0, 0.404, 0.1455], ["As", "4a", 0, 0.1695, 0.5476], ["As", "4a", 0, 0.4419, 0.519]], "relaxed_in": "r²SCAN+rVV10", "starting_structure": "a calculated one, made by putting other elements into a structure from the Materials Project or the Crystallography Open Database and relaxing it with the learned potential PET-OMat"}, "ground_state": {"method": "r²SCAN+rVV10", "program": "dft", "energy_above_hull_meV_per_atom": 0, "magnetic_order": "none"}, "notes_on_the_results": {"notes": ["The zone's boundary is listed only where a wave doubles the cell. The softest mode there has 51% of its kinetic energy on Sr and 37% on As. Sr moves furthest."]}, "run_times": {"this_property": ["r²SCAN+rVV10 single point, 81 runs: from 8 s (10 atoms, 128 k-points) to 30 s (20 atoms, 64 k-points) on 16 vCPUs (AMD EPYC), summing to 29 min.", "r²SCAN DFPT permittivity and Born charges with their ground state (10 atoms, 60 k-points, 300-point k-mesh for the density and further k-points of its own for the field's response): 70 s on 16 vCPUs (AMD EPYC).", "phonopy, phonon spectrum and thermal properties from given force constants (10 atoms): 3 s on 4 vCPUs (AMD EPYC).", "phonopy, phonon density of states from given force constants (10 atoms): 2 s on 4 vCPUs (AMD EPYC).", "phonopy, phonon dispersion from given force constants (10 atoms): 2 s on 4 vCPUs (AMD EPYC).", "Together these used 8.1 vCPU-hours."]}}